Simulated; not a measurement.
{"material": "amorphous Hf₅₉La₄₁ oxide", "family": "amorphous high-κ oxides", "design": {"base": "Hf", "second": "La", "second_percent": 41, "third": null, "third_percent": 0, "fourth": null, "fourth_percent": 0, "nitrogen": 0}, "nominal_atomic_percent": {"Hf": 21.11, "La": 14.67, "O": 64.22}, "method": "One cell of this glass, which learned potentials quenched from the melt and DFT then relaxed. One cell's values scatter about the glass's. Springs kept the hot anions from pairing. So fast a quench leaves more disorder than a real glass has, and the composition may really crystallise or unmix. VASP then calculated the cells in r²SCAN+rVV10 at one k-point, without spin. A cell counts as relaxed if no force is over 0.15 eV/Å. A learned potential proposes how the ions follow a strain or a field, and directions in which it slides are pinned. That can leave one cell's modulus a fifth too high. The moduli are Voigt's averages, an upper bound. Neighbours are counted within 1.32 times the cation's usual distance to its three nearest anions, and their means are over the cations. The mean bond length averages each kind of bond's median. The formation energy is from the elements' crystals and molecules, whose runs had their own cutoff and k-meshes, with no correction. The electrons' responses are plain r²SCAN's. The spectrum is of independent electrons on a finer mesh, with the empty bands raised by HSE06's shift. Tauc's line is fitted where α is 30,000 to 200,000 per cm, and no gap is given where it ends well below the cells' lowest transitions. The index is at 633 nm, from ε∞ in a finite field, with that spectrum's dispersion.", "check_against_measurements": {"summary": "Against measurements on dense films and bulk glasses of oxides and oxynitrides, this method's mean error, and its root-mean-square error in a change, were: density 1% low and 5% (45 cases); Young's modulus 18% low and 21% (29 cases); index 1% high and 3% (34 cases); dielectric constant κ 3% low and 37% (76 cases); Tauc gap 13% low and 23% (31 cases, and 1 with no value). Over amorphous materials of all sorts, they were 1% high and 2% for 50 bond lengths, and 1% high and 13% for 53 coordination numbers. No formation energy or thermal conductivity was compared.", "properties": {"density": {"bar": "met", "least_change_taken_as_resolved": "12%"}, "Young's modulus": {"bar": "missed, with an error in a change of 21% (23% among films), against a bar of 11% and 64% for predicting no change", "least_change_taken_as_resolved": "26%"}, "refractive index": {"bar": "missed, with an error in a change of 4.1% among films, against a bar of 3.5% and 19% for predicting no change", "least_change_taken_as_resolved": "7%"}, "dielectric constant κ": {"bar": "missed, with an error in a change of 37% (45% among films), against a bar of 15% and 90% for predicting no change", "least_change_taken_as_resolved": "57%"}, "Tauc gap": {"bar": "missed, with an error in a change of 23%, against a bar of 9% and 39% for predicting no change", "least_change_taken_as_resolved": "26%"}, "mean bond length": {"bar": "missed, with an error in a change of 2.7% among films, against a bar of 2% and 22% for predicting no change", "least_change_taken_as_resolved": "4%"}, "mean coordination number": {"bar": "missed, with an error in a change of 13% (15% among films), against a bar of 10% and 69% for predicting no change", "least_change_taken_as_resolved": "17%"}}}, "known_limit": "In the comparison with measurements, five of nine films with much La or Zr had a calculated κ of 1.6 to 1.8 times the measured one, though two of LaLuO₃ had a third too little. So a rise in κ that comes from adding either may not be real.", "atoms_in_the_cell": {"Hf": 21, "La": 16, "O": 66}, "density_g_per_cm3": 8.124, "youngs_modulus_gpa": 108.646, "mean_coordination": 6.676, "mean_bond_length_angstrom": 2.302, "formation_energy_ev_per_atom": -3.763, "bulk_modulus_gpa": 106.508, "shear_modulus_gpa": 40.845, "failures": [], "structure_from_the_learned_potential": {"cubic_cell_side_angstrom": 11.325, "positions_angstrom": {"Hf": [[8.22, 2.875, 0.39], [9.742, 1.748, 3.326], [9.814, 5.174, 2.749], [0.052, 4.042, 5.778], [5.9, 1.356, 3.846], [3.228, 6.836, 1.989], [7.87, 7.739, 4.255], [10.823, 9.664, 9.471], [6.508, 7.086, 7.079], [11.092, 0.718, 7.047], [1.429, 3.541, 2.357], [2.955, 7.681, 10.072], [0.045, 8.608, 1.25], [8.173, 1.081, 9.208], [8.759, 7.089, 10.046], [6.54, 4.795, 2.323], [2.34, 1.289, 4.268], [4.092, 2.627, 0.696], [9.561, 4.047, 8.996], [1.207, 6.789, 4.362], [6.07, 8.058, 1.109]], "La": [[0.001, 9.998, 4.359], [2.416, 10.35, 7.922], [8.072, 10.761, 1.184], [10.337, 7.298, 6.947], [5.232, 2.191, 7.517], [0.5, 5.508, 11.008], [4.217, 9.184, 4.69], [3.631, 10.65, 1.117], [7.726, 4.072, 5.839], [5.796, 5.25, 10.177], [7.768, 10.886, 6.049], [5.871, 9.626, 9.328], [3.22, 6.304, 7.188], [0.151, 1.216, 11.217], [3.974, 4.295, 4.649], [2.293, 3.01, 8.904]], "O": [[5.662, 5.315, 6.386], [6.569, 0.307, 8.284], [6.802, 9.039, 7.321], [10.221, 9.85, 2.261], [9.314, 8.433, 8.664], [6.162, 3.558, 0.766], [3.643, 8.764, 6.847], [1.275, 8.477, 9.107], [1.75, 5.523, 2.686], [7.24, 1.251, 11.056], [8.384, 3.679, 2.235], [4.461, 3.311, 10.06], [7.872, 0.904, 3.271], [9.288, 10.9, 10.168], [6.064, 3.532, 3.879], [3.633, 9.585, 10.024], [9.189, 0.929, 7.478], [7.976, 5.841, 3.481], [9.183, 9.003, 5.048], [7.467, 6.243, 8.688], [6.846, 1.84, 5.745], [11.021, 10.013, 7.373], [7.668, 3.097, 8.453], [1.434, 0.267, 5.764], [4.342, 8.455, 2.341], [10.943, 3.968, 1.525], [9.509, 2.332, 10.183], [0.497, 0.461, 9.0], [3.209, 6.732, 4.567], [5.849, 10.835, 4.609], [8.553, 4.721, 10.703], [6.861, 6.192, 0.902], [10.454, 6.708, 1.704], [4.86, 7.162, 8.774], [0.587, 10.184, 0.018], [0.502, 2.612, 7.062], [9.771, 4.477, 6.983], [10.336, 8.128, 10.912], [10.123, 0.63, 4.977], [4.124, 1.787, 5.038], [10.294, 5.971, 9.177], [1.108, 5.67, 6.266], [0.762, 8.248, 5.589], [5.089, 1.137, 1.929], [2.404, 5.835, 9.392], [4.622, 5.456, 2.505], [7.278, 8.286, 10.75], [9.888, 3.462, 4.357], [2.761, 10.919, 3.384], [6.102, 7.802, 5.037], [0.172, 3.651, 9.715], [3.466, 1.038, 8.159], [10.716, 5.838, 4.426], [3.241, 2.718, 2.682], [3.454, 3.926, 7.115], [2.293, 3.815, 0.525], [7.378, 8.641, 2.495], [9.523, 1.421, 1.294], [4.371, 6.973, 0.199], [5.793, 9.99, 0.513], [1.352, 8.246, 2.897], [8.212, 6.628, 6.066], [0.561, 1.609, 2.833], [1.573, 3.397, 4.509], [1.864, 7.463, 0.471], [2.869, 1.215, 0.045]]}}, "structure_relaxed_by_dft": {"cubic_cell_side_angstrom": 11.283, "positions_angstrom": {"Hf": [[8.194, 2.861, 0.382], [9.71, 1.736, 3.303], [9.773, 5.151, 2.744], [0.038, 4.038, 5.746], [5.898, 1.364, 3.819], [3.204, 6.803, 2.007], [7.836, 7.708, 4.262], [10.767, 9.589, 9.443], [6.44, 7.089, 7.077], [11.053, 0.721, 7.017], [1.42, 3.531, 2.336], [2.968, 7.638, 10.046], [0.049, 8.567, 1.252], [8.143, 1.104, 9.163], [8.689, 7.021, 10.096], [6.524, 4.792, 2.287], [2.341, 1.288, 4.239], [4.083, 2.608, 0.7], [9.548, 4.044, 8.952], [1.205, 6.78, 4.372], [6.039, 8.038, 1.091]], "La": [[0.028, 9.972, 4.337], [2.377, 10.24, 7.854], [8.052, 10.685, 1.156], [10.289, 7.301, 6.939], [5.21, 2.169, 7.455], [0.513, 5.485, 10.961], [4.195, 9.156, 4.659], [3.551, 10.594, 1.078], [7.689, 4.103, 5.798], [5.742, 5.185, 10.099], [7.76, 10.863, 6.011], [5.829, 9.637, 9.285], [3.189, 6.243, 7.182], [0.13, 1.168, 11.178], [3.953, 4.279, 4.62], [2.272, 2.901, 8.876]], "O": [[5.615, 5.283, 6.387], [6.562, 0.308, 8.22], [6.809, 9.019, 7.303], [10.186, 9.842, 2.24], [9.271, 8.378, 8.676], [6.135, 3.55, 0.743], [3.694, 8.678, 6.833], [1.265, 8.398, 9.059], [1.721, 5.494, 2.708], [7.206, 1.237, 11.004], [8.348, 3.661, 2.229], [4.453, 3.237, 9.999], [7.842, 0.873, 3.241], [9.302, 10.895, 10.133], [6.044, 3.526, 3.832], [3.59, 9.551, 9.975], [9.158, 0.966, 7.441], [7.936, 5.825, 3.467], [9.174, 8.957, 5.032], [7.417, 6.24, 8.692], [6.856, 1.864, 5.691], [10.954, 9.968, 7.364], [7.621, 3.104, 8.45], [1.435, 0.27, 5.746], [4.316, 8.429, 2.335], [10.891, 3.933, 1.508], [9.476, 2.332, 10.141], [0.554, 0.486, 8.94], [3.212, 6.709, 4.507], [5.814, 10.811, 4.617], [8.553, 4.72, 10.676], [6.883, 6.187, 0.832], [10.406, 6.679, 1.694], [4.85, 7.146, 8.765], [0.63, 10.124, 0.024], [0.472, 2.615, 7.038], [9.728, 4.484, 6.949], [10.285, 8.092, 10.891], [10.078, 0.633, 4.97], [4.128, 1.788, 5.004], [10.257, 5.959, 9.159], [1.102, 5.658, 6.24], [0.823, 8.256, 5.608], [5.059, 1.141, 1.902], [2.43, 5.788, 9.378], [4.618, 5.431, 2.473], [7.308, 8.378, 10.748], [9.859, 3.46, 4.327], [2.721, 10.86, 3.357], [6.063, 7.777, 5.038], [0.178, 3.628, 9.671], [3.493, 0.943, 8.106], [10.661, 5.844, 4.421], [3.224, 2.697, 2.681], [3.398, 3.874, 7.079], [2.33, 3.862, 0.545], [7.33, 8.602, 2.503], [9.48, 1.417, 1.283], [4.364, 6.94, 0.21], [5.716, 9.961, 0.517], [1.328, 8.217, 2.902], [8.155, 6.605, 6.068], [0.555, 1.591, 2.83], [1.558, 3.37, 4.494], [1.861, 7.441, 0.482], [2.798, 1.242, 0.047]]}}, "run_times": ["melt and quench on the learned potential PET-MAD-S 1.6 (with VASP's single points, to correct its pressure), 6 runs (98 to 103 atoms): 3,716 to 12,374 s each on 4 vCPUs (AMD EPYC, Intel Xeon).", "r²SCAN+rVV10 relaxation in VASP, 6 runs (98 to 103 atoms): 585 to 4,659 s each on 16 vCPUs (AMD EPYC, Intel Xeon).", "r²SCAN response to a field in VASP, 4 runs (98 to 103 atoms): 1,738 to 3,389 s each on 16 vCPUs (AMD EPYC, Intel Xeon).", "r²SCAN+rVV10 force constants in VASP, 4 runs (98 to 103 atoms): 907 to 2,552 s each on 16 vCPUs (AMD EPYC).", "r²SCAN+rVV10 elastic constants in VASP, 6 runs (98 to 103 atoms): 1,480 to 4,938 s each on 16 vCPUs (AMD EPYC).", "HSE06 levels in VASP, 4 runs (98 to 103 atoms): 347 to 561 s each on 16 vCPUs (AMD EPYC, Intel Xeon).", "r²SCAN optical spectrum in VASP, 4 runs (98 to 103 atoms): 807 to 1,720 s each on 16 vCPUs (AMD EPYC)."]}